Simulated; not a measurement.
{"formula": "ScOs2", "space_group": "P6_3/mmc", "property": "relaxed structure and ground state", "method": {"name": "PBE+D3", "program": "dft", "in_general": "The crystal is relaxed with density functional theory in a plane-wave PAW code, using PBE+D3, with spin. That is PBE, a GGA functional, with the D3(BJ) correction for dispersion forces. DFT starts from a learned potential's guess (PET-MAD or PET-OMat) where that lies near the starting structure, and from the starting structure too where the guess goes far. A few collinear magnetic orders are tried wherever a moment survives, and the relaxation keeps the starting symmetry unless such an order lowers it. All this is at 0 K, for perfectly ordered crystals, without zero-point energy, spin–orbit coupling or a Hubbard U."}, "structure": {"cell": {"a": 5.175, "c": 8.471}, "sites": [["Sc", "4f", "1/3", "2/3", 0.067], ["Os", "2a", 0, 0, 0], ["Os", "6h", 0.8267, 0.6534, 0.25]], "relaxed_in": "PBE+D3", "starting_structure": "a calculated one from the Materials Project", "before_relaxation": {"space_group": "P6_3/mmc", "cell": {"a": 5.177, "c": 8.597}, "sites": [["Sc", "4f", "1/3", "2/3", 0.067], ["Os", "2a", 0, 0, 0], ["Os", "6h", 0.8272, 0.6544, 0.25]]}}, "values": {"volume_Å3_per_atom": 16.37, "density_g_per_cm3": 14.38, "formation_energy_eV_per_atom": -0.368, "band_gap_eV": 0.0, "magnetic_order": "none"}, "notes_on_the_results": {"notes": ["Relaxed ScOs₂: space group P6_3/mmc, 12 atoms in the primitive cell, 16.37 Å³ per atom, 14.38 g/cm³", "Neighbours: Sc has 12 Os (6 at 3.02 and 6 at 3.04 Å) and 4 Sc (1 at 3.10 and 3 at 3.20 Å). Os1 has 6 Os at 2.63 Å and 6 Sc at 3.04 Å [icosahedron]. Os2 has 6 Os (2 at 2.48, 2 at 2.63 and 2 at 2.69 Å) and 6 Sc (4 at 3.02 and 2 at 3.04 Å) [icosahedron].", "Formation energy: −0.368 eV per atom, from hcp Sc (space group P6_3/mmc) and hcp Os (space group P6_3/mmc).", "Magnetism: no moments. No lower state came from starting with parallel or opposed spins.", "Band gap (PBE+D3): none, so it is a metal. The density of states at the Fermi level, averaged over about 0.1 eV, is 0.92 per eV per atom."]}, "run_times": {"this_calculation": ["PBE+D3 single point, 14 runs (12 atoms): from 5 s (245 k-points, light settings) to 17 s (245 k-points, spin-polarised, light settings) on 4 vCPUs (AMD EPYC), summing to 2.2 min.", "PBE+D3 single point, 4 runs (spin-polarised, light settings): from 7 s to 37 s (both of those: 12 atoms, 245 k-points) on 16 vCPUs, summing to 1.9 min.", "PBE+D3 relaxation (12 atoms, 245 k-points, 6 steps): 9 s on 4 vCPUs (AMD EPYC).", "PBE+D3 single point with band energies (12 atoms, 320 k-points, bands at 125 k-points): 17 s on 4 vCPUs (AMD EPYC).", "s-dftd3, D3 dispersion energies at several volumes (12 atoms): 2 s on 4 vCPUs (AMD EPYC).", "Together these used 40 vCPU-minutes."]}}